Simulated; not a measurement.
{"formula": "KLi3B4O8", "space_group": "R-3", "property": "refractive index and optical absorption", "method": {"name": "r²SCAN by independent particles, moved to HSE06's gap, without excitons, local fields, phonons or spin–orbit coupling", "program": "dft", "known_error": "In our tests on 54 crystals with direct gaps over 1.2 eV, it missed the refractive index measured below the gap by 3% on average, while Abbe numbers were about a quarter too high, and absorption near the edge was often only half the measured."}, "notes": ["The onsets share the error of HSE06's gap. In our tests on 19 crystals other than halides to which it gave over 6 eV, HSE06 missed the measured gap, mostly an edge of absorption, by 0.65 eV on average, and was usually too narrow.", "The remaining notes are on the crystal's structure and ground state.", "The gap in r²SCAN is typically 20 to 30% too narrow, by our tests."], "structure": {"cell": {"a": 9.192, "c": 19.75}, "sites": [["K", "3a", 0, 0, 0], ["K", "6c", 0, 0, 0.3252], ["Li", "3b", 0, 0, 0.5], ["Li", "6c", 0, 0, 0.1685], ["Li", "18f", 0.0205, 0.4072, 0.7176], ["B", "18f", 0.0034, 0.5949, 0.4207], ["B", "18f", 0.0106, 0.5047, 0.1662], ["O", "18f", -0.0004, 0.7833, 0.5346], ["O", "18f", 0.005, 0.5076, 0.3669], ["O", "18f", 0.0518, 0.8158, 0.1138], ["O", "18f", 0.047, 0.2285, 0.2156]], "relaxed_in": "r²SCAN", "starting_structure": "a measured one from the Crystallography Open Database"}, "values": {"refractive_index_at_long_wavelengths": 1.55, "electronic_permittivity": 2.41, "refractive_index_at_589_nm": 1.56, "birefringence_at_long_wavelengths": 0.002, "birefringence_at_589_nm": 0.002, "abbe_number": 85, "onset_of_direct_absorption_at_1_per_μm_eV": 7.52, "onset_above_band_gap_eV": 0.4, "onset_of_direct_absorption_at_10_per_μm_eV": 8.5, "direct_absorption_at_589_nm_per_μm": 0, "efficiency_of_an_ideal_solar_cell_0.5_μm_thick_by_direct_absorption_percent": 0.0}, "ground_state": {"method": "r²SCAN", "program": "dft", "energy_above_hull_meV_per_atom": 0, "magnetic_order": "none"}, "notes_on_the_results": {"notes": ["Every transition is moved up by 1.20 eV, which makes the least direct gap 7.26 eV, as in HSE06. The band gap in HSE06 is 7.11 eV, and without phonons nothing is absorbed between the two.", "The transition across r²SCAN's least direct gap, at Γ, is forbidden or nearly so: its Kane energy 2|p|²/m is under 0.01 eV. The first transition at that point whose mean Kane energy is 1 eV or more lies 0.96 eV higher.", "Some polarisation reaches 1 per μm at 7.46 eV, and at 8.09 eV all of them do, a spread of 0.63 eV. By axis, it is first reached at 7.46 eV across c and 8.09 eV along c.", "Up to 14 eV, the mean ε₂, smoothed, has peaks of 2.3 at 10.8 eV, 2.3 at 11.5 eV and 2.3 at 12.0 eV."]}, "run_times": {"this_property": ["HSE06 single point with band energies (48 atoms, 16 k-points, bands at 2 k-points): 45 s on 16 vCPUs (AMD EPYC).", "r²SCAN single point with independent-particle optics, 2 runs (48 atoms, 50 k-points): 13 s (1 k-point for the optics, 85 empty bands) and 4.0 min (124 empty bands) on 16 vCPUs (AMD EPYC).", "Together these used 79 vCPU-minutes."]}}